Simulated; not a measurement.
{"formula": "Bi2NiMnO6", "space_group": "P2_1/c", "property": "surface energy and band edges", "of": {"face": "(0 0 1)", "terminations": ["BiO, with BiO at 0.13 Å beneath it as cut", "O, with O at 0.11 Å and NiMn at 0.37 Å beneath it as cut"]}, "method": {"name": "r²SCAN+U (U = 2.4 eV on Ni and 1.7 eV on Mn) on a slab", "program": "dft"}, "notes": ["The cut breaks 13.3 Bi–O (2.36 to 2.53 Å), 3.3 Mn–O (1.92 Å) and 3.3 Ni–O (2.05 Å) bonds per nm², besides 6.6 Bi–O (2.72 to 2.75 Å) contacts, for the two new faces together.", "The slab's two sides differ, so its energy and stress are their means, and any pair of numbers is in the order of the terminations.", "With a U, the d or f electrons at a face may have several states, and no other was sought.", "The slab is bare and stoichiometric. A learned potential (PET-OMat) chose its cut.", "The values leave out spin–orbit coupling.", "The remaining notes are on the crystal's structure and ground state.", "In our tests on oxides, the gap in r²SCAN with a U missed measured ones by 0.5 eV on average, and was about as often too wide as too narrow.", "r²SCAN+U can choose the wrong magnetic order, or give one to a crystal that really has none."], "caution": "Some of these results are doubtful; see the notes after them.", "values": {"mean_surface_energy_J_per_m2": null, "ionisation_energy_eV": null, "electron_affinity_eV": null}, "structure": {"cell": {"a": 5.359, "b": 5.624, "c": 9.371, "beta": 124.77}, "sites": [["Bi", "4e", 0.235, 0.0554, 0.7425], ["Ni", "2a", 0, 0, 0], ["Mn", "2d", 0.5, 0, 0.5], ["O", "4e", 0.1702, 0.1888, 0.4662], ["O", "4e", 0.2586, 0.7198, 0.4525], ["O", "4e", 0.3442, 0.0291, 0.2589]], "relaxed_in": "r²SCAN+U (U = 2.4 eV on Ni and 1.7 eV on Mn)", "starting_structure": "a calculated one from the Materials Project", "slab": {"atoms": 60, "thickness_A": 23.1, "surface_cell": {"a": 5.36, "b": 5.62, "gamma": 90.0}}}, "ground_state": {"method": "r²SCAN+U", "program": "dft", "energy_above_hull_meV_per_atom": 19, "magnetic_order": "ferromagnetic"}, "notes_on_the_results": {"notes": ["As cut, the slab has an electric field inside, from a polar cut or from charge that passes between its sides, and it wasn't relaxed. Another termination of this face needn't have one. Such a field tilts a slab's levels, and makes its energy depend on its thickness. So its figures are unreliable, and none is given as a value."], "on_the_method": {"known_error": "None applies, since it gives no value."}}, "run_times": {"this_property": ["The learned potential PET-OMat, first guess at the structure, which DFT may not use (20 atoms): 7 s on 4 vCPUs (AMD EPYC).", "The learned potential PET-OMat, screening and relaxations of candidate slabs, 4 runs (at most 96 atoms): from 1.7 min (1 face) to 7.4 min (14 faces) on 16 vCPUs (AMD EPYC), summing to 14 min.", "r²SCAN+U relaxation in a fixed cell, 8 runs (spin-polarised, cell with vacuum): from 44 s (40 atoms, 9 k-points, 7 steps) to 2.2 min (60 atoms, 15 k-points, 6 steps) on 16 vCPUs (AMD EPYC), summing to 10 min.", "r²SCAN+U single point, 22 runs (spin-polarised): from 8 s (20 atoms, 60 k-points) to 9.7 min (60 atoms, 110 k-points, cell with vacuum) on 16 vCPUs (AMD EPYC), summing to 31 min.", "r²SCAN+U single point (120 atoms, 55 k-points, spin-polarised, cell with vacuum): 16 min on 32 vCPUs (AMD EPYC).", "r²SCAN+U single point with band energies, 4 runs (60 atoms, spin-polarised, cell with vacuum): from 2.5 min (16 k-points, bands at 28 k-points) to 3.9 min (24 k-points, bands at 29 k-points) on 16 vCPUs (AMD EPYC), summing to 12 min.", "r²SCAN+U single point with band energies (20 atoms, 36 k-points, bands at 1 k-point, spin-polarised): 21 s on 4 vCPUs (AMD EPYC).", "HSE06 single point with band energies (20 atoms, 36 k-points, bands at 5 k-points, spin-polarised): 60 s on 16 vCPUs (AMD EPYC).", "HSE06 single point, 4 runs (40 atoms, spin-polarised, cell with vacuum): from 2.8 min (6 k-points) to 4.0 min (9 k-points) on 16 vCPUs (AMD EPYC), summing to 14 min.", "Together these used 30 vCPU-hours.", "These runs were for 6 cuts of its faces together."]}}